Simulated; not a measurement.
{"formula": "Cu3OF5", "space_group": "P-1", "property": "relaxed structure and formation energy", "method": {"name": "r²SCAN", "program": "dft", "known_error": "On oxides and halides in our tests, it missed measured formation enthalpies by 0.07 eV per atom and volumes by 1% on average. Its competing phases and elements may have used any of our builds. Put on one zero, their energies agreed within 0.13 meV per atom in nine of ten, but about one magnetic run in fifty ended in another state."}, "notes": ["DFT took every step of the relaxation. No distortion of lower symmetry was looked for, except any that an order of spins or orbitals brings, so the crystal may be unstable against one.", "The hull is built from a list of measured and predicted phases of these elements, in the same method. Most of those were relaxed by a learned potential and then loosely by DFT, which in a few left the potential's cell as it was.", "In our tests the cohesive energies of 22 transition metals missed by 0.4 eV per atom on average, and a compound carries its elements' errors in proportion.", "A label such as Cu1 counts that element's sites, in the structure's order.", "The formation energy is relative to fcc Cu, O₂ molecules and F₂ molecules.", "Without a U, r²SCAN can turn an insulating oxide or halide with moments into a metal.", "r²SCAN can give a metal moments that are too large, or that the real one lacks, and can choose the wrong order."], "caution": "Some of these results are doubtful; see the notes after them.", "values": {"formation_energy_eV_per_atom": -1.537, "energy_above_hull_meV_per_atom": 79, "cohesive_energy_eV_per_atom": 3.64, "band_gap_eV": 0.0, "states_at_fermi_level_per_eV_per_atom": 0.15, "unenhanced_sommerfeld_coefficient_mJ_per_K2_per_mol_of_atoms": 0.35, "density_g_per_cm3": 5.08, "volume_Å3_per_atom": 10.96, "magnetic_order": "ferrimagnetic", "kind_of_order_is_decided_in_this_method": false, "net_moment_μB_per_formula_unit": 2.0, "dimensions_of_bonding": 3, "is_polar": false, "nearest_neighbours_Å": {"Cu–F": 1.85, "Cu–O": 1.87}, "neighbours": {"Cu1": "6 F (2 at 1.85, 2 at 1.94 and 2 at 2.31 Å) [CuF₆ octahedron, uneven bonds, angles 77 to 103°]", "Cu2": "2 O at 1.87 Å and 4 F (2 at 1.92 and 2 at 2.24 Å) [CuO₂F₄ octahedron, uneven bonds, angles 75 to 105°]", "Cu3 and Cu4": "1 O at 1.87 to 1.90 Å and 5 F at 1.92 to 2.19 Å [CuOF₅ octahedron, uneven bonds, angles 80 to 106°]", "O": "3 Cu (2 at 1.87 and 1 at 1.90 Å)", "F1": "3 Cu (2 at 1.92 and 1 at 2.31 Å, the nearest two 140° apart)", "F2, F3 and F4": "3 Cu at 1.94 to 2.19 Å", "F5": "3 Cu (1 at 1.85, 1 at 1.92 and 1 at 2.24 Å, the nearest two 142° apart)"}, "shortest_distances_of_other_pairs_Å": {"Cu–Cu": 3.01}, "lowest_mixture_of_other_formulas": [{"formula": "CuF2", "space_group": "P2_1/c", "share_of_atoms": 0.667, "formation_energy_eV_per_atom": -1.833, "structure_is_from": "the Materials Project"}, {"formula": "Cu2OF2", "space_group": "C2/c", "share_of_atoms": 0.278, "formation_energy_eV_per_atom": -1.414, "structure_is_from": "our own calculations"}, {"formula": "O2", "space_group": "C2/m", "share_of_atoms": 0.056, "formation_energy_eV_per_atom": -0.028, "structure_is_from": "the Materials Project"}], "energy_above_that_mixture_meV_per_atom": 79}, "structure": {"cell": {"a": 4.723, "b": 5.601, "c": 7.482, "alpha": 87.26, "beta": 91.62, "gamma": 93.14}, "sites": [["Cu", "1a", 0, 0, 0], ["Cu", "1e", 0.5, 0.5, 0], ["Cu", "2i", 0.0147, 0.3643, 0.6781], ["Cu", "2i", 0.4824, 0.8325, 0.6666], ["O", "2i", 0.3339, 0.5436, 0.771], ["F", "2i", 0.1885, 0.646, 0.1026], ["F", "2i", 0.1703, 0.0625, 0.7677], ["F", "2i", 0.1711, 0.3615, 0.4375], ["F", "2i", 0.3138, 0.8603, 0.4267], ["F", "2i", 0.3177, 0.1463, 0.1066]], "relaxed_in": "r²SCAN", "before_relaxation": {"source": "a calculated one from the Materials Project", "space_group": "P-1", "cell": {"a": 4.605, "b": 5.966, "c": 7.555, "alpha": 91.28, "beta": 90.88, "gamma": 92.6}, "sites": [["Cu", "1a", 0, 0, 0], ["Cu", "1e", 0.5, 0.5, 0], ["Cu", "2i", 0.0228, 0.343, 0.6774], ["Cu", "2i", 0.4737, 0.8063, 0.6668], ["O", "2i", 0.3126, 0.5289, 0.7797], ["F", "2i", 0.1945, 0.6768, 0.1074], ["F", "2i", 0.2052, 0.0125, 0.7802], ["F", "2i", 0.2149, 0.3503, 0.453], ["F", "2i", 0.2842, 0.8512, 0.4341], ["F", "2i", 0.2972, 0.1834, 0.1101]]}}, "notes_on_the_results": {"notes": ["The states at the Fermi level are averaged over about 0.1 eV. Its bands overlap so little that this average may be what gives it most of them, so they and the Sommerfeld coefficient are only rough.", "Through its 6 F, Cu1 shares edges with 2 Cu, and corners with 8 Cu (Cu–F–Cu 121 to 142°). Through its 2 O and 4 F, Cu2 shares edges with 2 Cu, and corners with 8 Cu (Cu–O/F–Cu 121 to 140°). Through their 1 O and 5 F, Cu3 and Cu4 each share edges with 2 Cu, and corners with 8 Cu (Cu–O/F–Cu 122 to 142°).", "Started from a learned potential's guess instead, DFT relaxes the crystal into another form, which isn't clearly lower.", "Another structure of this formula, one from the Materials Project in space group P-1 too but with its atoms arranged differently, lies 8 meV per atom below the crystal. That structure has a formation energy of −1.545 eV per atom and 11.1 Å³ per atom, and is listed with 18 atoms in its primitive cell. On its own mesh of k-points, that structure's gap is 0.1 eV in r²SCAN (a full calculation may find another magnetic order, and a gap that differs by about 1 eV).", "The magnetic order is undecided, since the lowest states are too close to rank with confidence.", "It has no gap, as the valence and conduction bands overlap, by at least 0.06 eV."]}, "run_times": {"relaxation_and_ground_state": ["The learned potential PET-MAD, first guess at the structure, which DFT may not use (18 atoms): 17 s on 4 vCPUs (AMD EPYC).", "r²SCAN single point, 119 runs: from 8 s (18 atoms, 140 k-points, light settings) to 1.7 min (36 atoms, 270 k-points, spin-polarised) on 16 vCPUs, summing to 51 min.", "r²SCAN relaxation, 16 runs (spin-polarised): from 14 s (18 atoms, 80 k-points, 2 steps) to 1.9 min (36 atoms, 120 k-points, 8 steps) on 16 vCPUs (AMD EPYC), summing to 16 min.", "r²SCAN single point with band energies, 5 runs (18 atoms, 540 k-points, spin-polarised): from 40 s (bands at 15 k-points) to 1.7 min (bands at 287 k-points) on 16 vCPUs (AMD EPYC), summing to 5.4 min.", "Together these used 19 vCPU-hours."]}}